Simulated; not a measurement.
{"material": "Pd₂Si on AlGaN₂(10-10)", "family": "contacts to nitride semiconductors", "design": {"semiconductor": "AlGaN2", "face": "(10-10)", "contact": "Pd2Si"}, "name": "Pd₂Si on AlGaN₂(10-10)", "semiconductor": "AlGaN2", "semiconductor_face": "(10-10)", "contact": "Pd2Si", "contact_structure": "Fe₂P type", "contact_space_group": "P-62m", "spin": "none, so any magnetic order is left out", "terminating_element": null, "segregated_element": null, "method": "Periodic cells of alternating semiconductor and contact, each with two interfaces and its own orientation of the contact, which takes the strain. The learned potential PET-MAD chose each cell's endings and arrangement. Our DFT code then relaxed all but the semiconductor's middle in r²SCAN (with that build's own PAW datasets, at 510 eV). That build's own runs of the bulk crystals set its energies and levels against tables of the crystals' lattices, energies of formation and HSE06 band edges. Those tables and the comparison with measurements were made beforehand, with older builds of our DFT code. A barrier joins r²SCAN's Fermi level to the bulk's HSE06 band edges through the electrostatic potential in that middle, with spin–orbit coupling in the valence edge. It is the named face's, and the interface energy is the mean of that face's and the opposite one's. The interface energy is against the bulk semiconductor and the strained contact, whose strain energy is the learned potential's, at the chemical potentials given, which are in the middle of any range that is left free, and against the pure element for any added atoms. That with no reservoir has each cell at the potentials that favour it least, of those that the two crystals allow with the difference between the two mixed elements held as given. A relaxation has settled once its forces are under 0.12 eV/Å and the next step promises under 0.03 eV, or once they are under 0.35 eV/Å and two steps have gained under 0.03 eV.", "check_against_measurements": {"summary": "This method failed its comparison with measurements on such contacts. Against published electron barriers of 13 contacts on GaN and AlN, it was 1.16 eV off (root mean square), though studies of n-type and p-type layers differ by more than that among themselves. Within one study, the difference between two contacts was 1.00 eV off, which is worse than the 0.42 eV of predicting none. AlGaN₂, BN, most compounds and interface energies are unchecked. That comparison came before the search was made to favour stoichiometric faces, and a rerun of most of its cases was still worse than predicting none. The calculated gaps of GaN and AlN are 3.15 and 5.61 eV, against a measured 3.43 (Liu et al., MRS Proceedings) and 6.02 (Physical Review B 82, 075208, 2010). So these values are this method's, and aren't known to be a real contact's.", "properties": {}}, "notes": ["with one cell, the barrier is that of the arrangement found, and another search could give a different one", "this face is nonpolar, but the ordered crystal's two sides differ, so the barrier is one side's, and is rough, as the potential's slope in the semiconductor's middle is followed in a straight line to the face", "every interface is clean and at 0 K; the search lets the outer 3 to 4 Å of each crystal mix, which for a reactive metal can take up most or all of the contact, as that may be only 11 Å thick", "the search is short and can miss the lowest arrangement, and the barriers have no image lowering or band bending", "the k-mesh is shifted to leave out the zone's centre, so states at a band's very edge aren't sampled; a negative barrier means that the Fermi level lies in the band, and its size is rough", "VASP supplied the band edges' small steps from the k-mesh to the true extrema, and the spin–orbit shift", "the two mixed elements' chemical potentials differ as the energies of formation of AlN and GaN do, or as nearly as the contact allows", "in choosing the cells, any more or less N than a stoichiometric face has was priced at whichever end of the semiconductor's range of chemical potentials favours it least", "AlGaN₂ is an ordered crystal, which stands for the alloy with equal parts"], "electron_barrier_eV": 1.87, "hole_barrier_eV": 2.32, "hse06_band_gap_eV": 4.18, "interface_energy_J_per_m2": 2.04, "interface_energy_with_no_reservoir_J_per_m2": 2.04, "values_are": "means over the cells", "cells_without_a_result": 0, "barrier_standard_error_eV": 0.27, "barrier_standard_error_is": "from the 0.27 eV by which such a contact's cells usually scatter", "chemical_potentials_against_the_elements_eV": {"Al": -2.6, "Ga": -0.65, "N": -0.65, "Pd": -0.52, "Si": -1.04}, "cells": [{"contact_face": "(10-10)", "contact_strains_percent": [-2.8, -2.9], "area_angstrom2": 64.1, "formula": "Al36Ga36N72Pd42Si21", "electron_barrier_eV": 1.87, "hole_barrier_eV": 2.32, "interface_energy_J_per_m2": 2.04, "rough_electron_barrier_at_the_opposite_face_eV": 1.57, "k_mesh": [4, 4, 1], "largest_force_eV_per_angstrom": 0.102, "relaxation_settled": true, "thickest_mixed_layer_angstrom": 0.0, "contact_atoms": 63, "contact_atoms_over_3.6_angstrom_from_the_semiconductors": 45, "structure_from_the_learned_potential": {"lattice_angstrom": [[6.291, 0.0, 0.0], [0.0, 10.195, 0.0], [-1.573, -4.307, 38.632]], "species": ["Pd", "Pd", "Pd", "Si", "Si", "Si", "Pd", "Pd", "Pd", "Pd", "Si", "Pd", "Pd", "Pd", "Pd", "Pd", "Si", "Si", "N", "Al", "N", "N", "N", "Al", "Al", "Al", "Ga", "Ga", "N", "N", "Ga", "Ga", "N", "N", "N", "N", "Al", "Al", "N", "N", "Al", "Al", "N", "N", "Ga", "N", "Ga", "N", "Ga", "Ga", "Al", "N", "Al", "N", "Al", "N", "Al", "N", "Ga", "N", "Ga", "N", "Ga", "N", "Ga", "N", "Al", "N", "Al", "N", "Al", "N", "Al", "N", "Ga", "N", "Ga", "N", "Ga", "N", "Ga", "N", "Al", "N", "Al", "N", "Al", "N", "Al", "N", "Ga", "N", "Ga", "N", "Ga", "N", "Ga", "N", "Al", "N", "Al", "N", "Al", "N", "Al", "N", "Ga", "N", "Ga", "N", "Ga", "N", "Ga", "N", "Al", "N", "Al", "N", "Al", "N", "Al", "N", "Ga", "N", "Ga", "N", "Ga", "N", "Ga", "N", "Al", "Al", "N", "Al", "Al", "N", "N", "N", "Ga", "N", "Ga", "N", "N", "N", "Ga", "Ga", "N", "Al", "Al", "N", "Al", "Al", "N", "N", "Ga", "N", "N", "N", "Ga", "N", "Ga", "Ga", "Si", "Si", "Pd", "Pd", "Pd", "Pd", "Pd", "Si", "Pd", "Pd", "Pd", "Pd", "Si", "Si", "Si", "Pd", "Pd", "Pd", "Pd", "Pd", "Pd", "Si", "Si", "Si", "Pd", "Pd", "Pd", "Pd", "Pd", "Pd", "Pd", "Pd", "Pd", "Si", "Si", "Si", "Pd", "Pd", "Pd", "Si", "Si", "Si", "Pd", "Pd", "Pd"], "cartesian_positions_angstrom": [[4.194, 0.34, -15.943], [4.429, 7.101, -15.793], [4.461, 3.865, -15.704], [6.256, 8.704, -15.47], [6.219, 2.189, -15.444], [6.223, 5.532, -15.307], [2.27, 2.294, -15.028], [2.227, 5.484, -14.978], [2.271, 8.57, -14.969], [0.606, 0.35, -13.967], [2.966, 0.361, -13.805], [4.756, 8.933, -13.61], [4.734, 1.923, -13.561], [0.479, 3.887, -13.522], [4.41, 5.574, -13.377], [0.539, 7.004, -13.277], [2.998, 3.623, -13.206], [2.948, 7.392, -12.982], [3.102, 3.28, -11.433], [6.286, 10.141, -11.4], [0.004, 8.262, -11.398], [3.125, 8.223, -11.391], [6.286, 3.269, -11.368], [3.139, 10.148, -11.322], [6.288, 5.129, -11.274], [3.196, 5.169, -11.151], [4.732, 2.549, -10.534], [1.528, 2.538, -10.52], [1.563, 0.569, -10.479], [4.714, 0.571, -10.475], [4.761, 7.644, -10.443], [1.518, 7.64, -10.406], [1.584, 5.696, -10.383], [4.757, 5.708, -10.322], [4.707, 3.19, -8.681], [1.578, 3.19, -8.673], [1.566, 10.211, -8.619], [4.719, 10.211, -8.619], [4.714, 8.319, -8.638], [1.572, 8.319, -8.619], [1.574, 5.081, -8.571], [4.734, 5.081, -8.544], [3.142, 0.581, -7.73], [6.288, 0.585, -7.727], [6.289, 2.544, -7.741], [3.147, 5.674, -7.698], [3.143, 2.539, -7.735], [0.011, 5.677, -7.687], [3.148, 7.643, -7.712], [6.285, 7.647, -7.705], [3.146, 0.01, -5.896], [3.146, 8.311, -5.907], [3.145, 5.101, -5.881], [3.145, 3.207, -5.918], [0.0, 0.013, -5.894], [-0.002, 8.314, -5.905], [0.003, 5.1, -5.876], [-0.001, 3.207, -5.922], [1.573, 7.647, -4.994], [1.573, 5.681, -4.994], [1.573, 2.55, -4.994], [1.573, 0.584, -4.994], [4.718, 7.647, -4.994], [4.718, 5.681, -4.994], [4.718, 2.55, -4.994], [4.718, 0.584, -4.994], [4.718, 0.012, -3.178], [4.718, 8.314, -3.178], [4.718, 5.109, -3.178], [4.718, 3.217, -3.178], [1.573, 0.012, -3.178], [1.573, 8.314, -3.178], [1.573, 5.109, -3.178], [1.573, 3.217, -3.178], [3.145, 7.647, -2.27], [3.145, 5.681, -2.27], [3.145, 2.55, -2.27], [3.145, 0.584, -2.27], [0.0, 7.647, -2.27], [0.0, 5.681, -2.27], [0.0, 2.55, -2.27], [0.0, 0.584, -2.27], [0.0, 0.012, -0.454], [0.0, 8.314, -0.454], [0.0, 5.109, -0.454], [0.0, 3.217, -0.454], [3.145, 0.012, -0.454], [3.145, 8.314, -0.454], [3.145, 5.109, -0.454], [3.145, 3.217, -0.454], [4.718, 7.647, 0.454], [4.718, 5.681, 0.454], [4.718, 2.55, 0.454], [4.718, 0.584, 0.454], [1.573, 7.647, 0.454], [1.573, 5.681, 0.454], [1.573, 2.55, 0.454], [1.573, 0.584, 0.454], [1.573, 0.012, 2.27], [1.573, 8.314, 2.27], [1.573, 5.109, 2.27], [1.573, 3.217, 2.27], [4.718, 0.012, 2.27], [4.718, 8.314, 2.27], [4.718, 5.109, 2.27], [4.718, 3.217, 2.27], [0.0, 7.647, 3.178], [0.0, 5.681, 3.178], [0.0, 2.55, 3.178], [0.0, 0.584, 3.178], [3.145, 7.647, 3.178], [3.145, 5.681, 3.178], [3.145, 2.55, 3.178], [3.145, 0.584, 3.178], [3.145, 0.012, 4.994], [3.145, 8.314, 4.994], [3.145, 5.109, 4.994], [3.145, 3.217, 4.994], [0.0, 0.012, 4.994], [0.0, 8.314, 4.994], [0.0, 5.109, 4.994], [0.0, 3.217, 4.994], [1.572, 7.646, 5.886], [1.573, 5.682, 5.91], [1.573, 2.554, 5.905], [1.573, 0.59, 5.898], [4.72, 7.645, 5.879], [4.717, 5.682, 5.912], [4.718, 2.557, 5.902], [4.717, 0.593, 5.896], [4.716, 10.218, 7.698], [1.576, 10.213, 7.703], [4.73, 8.318, 7.691], [1.572, 5.1, 7.724], [4.716, 5.104, 7.729], [1.575, 8.314, 7.705], [4.716, 3.217, 7.737], [1.57, 3.212, 7.744], [3.162, 7.627, 8.556], [0.001, 0.601, 8.6], [6.29, 7.628, 8.581], [3.142, 0.605, 8.614], [0.005, 5.669, 8.641], [3.136, 5.669, 8.653], [6.283, 2.562, 8.649], [3.149, 2.565, 8.653], [3.192, 8.344, 10.34], [6.241, 10.212, 10.384], [3.186, 10.215, 10.409], [0.001, 8.332, 10.394], [6.246, 5.114, 10.476], [3.164, 5.119, 10.497], [6.273, 3.217, 10.507], [3.151, 3.215, 10.514], [1.618, 7.76, 11.198], [4.714, 5.764, 11.293], [4.722, 0.577, 11.3], [1.555, 0.526, 11.312], [4.715, 7.691, 11.328], [1.536, 5.76, 11.368], [1.565, 2.559, 11.399], [4.721, 2.512, 11.496], [1.364, 9.938, 12.922], [1.417, 6.117, 13.141], [5.267, 9.556, 13.242], [2.822, 8.114, 13.414], [5.196, 6.345, 13.481], [3.136, 4.43, 13.552], [3.171, 1.182, 13.65], [1.351, 2.843, 13.806], [5.273, 2.831, 14.074], [0.694, 0.853, 14.962], [0.61, 7.966, 14.96], [0.695, 4.805, 14.994], [4.617, 8.03, 15.27], [4.646, 4.736, 15.428], [4.682, 0.913, 15.47], [2.859, 6.359, 15.688], [2.8, 9.569, 15.854], [2.606, 2.862, 15.928], [6.006, 9.578, 17.109], [6.034, 2.871, 16.953], [6.02, 6.296, 17.1], [1.531, 7.902, 17.342], [1.521, 1.106, 17.348], [1.532, 4.648, 17.375], [3.87, 7.903, 17.775], [3.893, 1.145, 17.729], [3.889, 4.614, 17.713], [0.074, 7.92, 19.37], [0.079, 1.185, 19.274], [0.054, 4.554, 19.32], [2.234, 9.641, 19.288], [2.248, 2.886, 19.231], [2.245, 6.231, 19.392], [4.69, 9.647, 19.304], [4.676, 2.858, 19.256], [4.676, 6.256, 19.376], [3.88, 7.986, 20.91], [3.846, 1.163, 20.836], [3.892, 4.514, 20.877], [1.532, 8.043, 21.28], [1.526, 1.149, 21.296], [1.521, 4.46, 21.255], [5.991, 9.723, 21.535], [5.988, 2.792, 21.54], [6.014, 6.232, 21.696]]}, "structure_relaxed_in_r2scan": {"lattice_angstrom": [[6.291, 0.0, 0.0], [0.0, 10.195, 0.0], [-1.615, -4.275, 38.589]], "species": ["Pd", "Pd", "Pd", "Si", "Si", "Si", "Pd", "Pd", "Pd", "Pd", "Si", "Pd", "Pd", "Pd", "Pd", "Pd", "Si", "Si", "N", "Al", "N", "N", "N", "Al", "Al", "Al", "Ga", "Ga", "N", "N", "Ga", "Ga", "N", "N", "N", "N", "Al", "Al", "N", "N", "Al", "Al", "N", "N", "Ga", "N", "Ga", "N", "Ga", "Ga", "Al", "N", "Al", "N", "Al", "N", "Al", "N", "Ga", "N", "Ga", "N", "Ga", "N", "Ga", "N", "Al", "N", "Al", "N", "Al", "N", "Al", "N", "Ga", "N", "Ga", "N", "Ga", "N", "Ga", "N", "Al", "N", "Al", "N", "Al", "N", "Al", "N", "Ga", "N", "Ga", "N", "Ga", "N", "Ga", "N", "Al", "N", "Al", "N", "Al", "N", "Al", "N", "Ga", "N", "Ga", "N", "Ga", "N", "Ga", "N", "Al", "N", "Al", "N", "Al", "N", "Al", "N", "Ga", "N", "Ga", "N", "Ga", "N", "Ga", "N", "Al", "Al", "N", "Al", "Al", "N", "N", "N", "Ga", "N", "Ga", "N", "N", "N", "Ga", "Ga", "N", "Al", "Al", "N", "Al", "Al", "N", "N", "Ga", "N", "N", "N", "Ga", "N", "Ga", "Ga", "Si", "Si", "Pd", "Pd", "Pd", "Pd", "Pd", "Si", "Pd", "Pd", "Pd", "Pd", "Si", "Si", "Si", "Pd", "Pd", "Pd", "Pd", "Pd", "Pd", "Si", "Si", "Si", "Pd", "Pd", "Pd", "Pd", "Pd", "Pd", "Pd", "Pd", "Pd", "Si", "Si", "Si", "Pd", "Pd", "Pd", "Si", "Si", "Si", "Pd", "Pd", "Pd"], "cartesian_positions_angstrom": [[4.236, 0.298, -15.945], [4.446, 7.1, -15.775], [4.485, 3.824, -15.666], [6.268, 8.675, -15.48], [6.243, 2.182, -15.41], [6.244, 5.53, -15.323], [2.303, 2.252, -15.017], [2.251, 5.462, -14.958], [2.286, 8.554, -14.968], [0.631, 0.33, -14.004], [2.985, 0.324, -13.844], [4.779, 8.928, -13.596], [4.74, 1.87, -13.531], [0.481, 3.856, -13.551], [4.447, 5.569, -13.384], [0.553, 7.001, -13.305], [3.03, 3.607, -13.224], [2.971, 7.385, -12.988], [3.093, 3.316, -11.432], [6.269, 10.155, -11.448], [-0.007, 8.28, -11.373], [3.12, 8.238, -11.381], [6.287, 3.298, -11.351], [3.127, 10.16, -11.333], [6.295, 5.154, -11.288], [3.197, 5.204, -11.168], [4.725, 2.573, -10.553], [1.528, 2.559, -10.527], [1.549, 0.586, -10.489], [4.704, 0.588, -10.48], [4.753, 7.658, -10.438], [1.512, 7.656, -10.413], [1.583, 5.712, -10.368], [4.761, 5.726, -10.311], [4.702, 3.196, -8.679], [1.576, 3.197, -8.666], [1.558, 10.219, -8.637], [4.715, 10.222, -8.634], [4.708, 8.33, -8.627], [1.57, 8.328, -8.614], [1.572, 5.089, -8.58], [4.733, 5.087, -8.553], [3.137, 0.586, -7.733], [6.284, 0.591, -7.728], [6.284, 2.549, -7.749], [3.147, 5.68, -7.692], [3.141, 2.543, -7.74], [0.01, 5.682, -7.681], [3.144, 7.648, -7.715], [6.283, 7.652, -7.712], [3.144, 0.011, -5.906], [3.145, 8.312, -5.904], [3.144, 5.102, -5.886], [3.146, 3.207, -5.916], [-0.001, 0.014, -5.903], [-0.001, 8.314, -5.903], [0.003, 5.101, -5.881], [-0.002, 3.207, -5.921], [1.573, 7.647, -4.994], [1.573, 5.681, -4.994], [1.573, 2.55, -4.994], [1.573, 0.584, -4.994], [4.718, 7.647, -4.994], [4.718, 5.681, -4.994], [4.718, 2.55, -4.994], [4.718, 0.584, -4.994], [4.718, 0.012, -3.178], [4.718, 8.314, -3.178], [4.718, 5.109, -3.178], [4.718, 3.217, -3.178], [1.573, 0.012, -3.178], [1.573, 8.314, -3.178], [1.573, 5.109, -3.178], [1.573, 3.217, -3.178], [3.145, 7.647, -2.27], [3.145, 5.681, -2.27], [3.145, 2.55, -2.27], [3.145, 0.584, -2.27], [0.0, 7.647, -2.27], [0.0, 5.681, -2.27], [0.0, 2.55, -2.27], [0.0, 0.584, -2.27], [0.0, 0.012, -0.454], [0.0, 8.314, -0.454], [0.0, 5.109, -0.454], [0.0, 3.217, -0.454], [3.145, 0.012, -0.454], [3.145, 8.314, -0.454], [3.145, 5.109, -0.454], [3.145, 3.217, -0.454], [4.718, 7.647, 0.454], [4.718, 5.681, 0.454], [4.718, 2.55, 0.454], [4.718, 0.584, 0.454], [1.573, 7.647, 0.454], [1.573, 5.681, 0.454], [1.573, 2.55, 0.454], [1.573, 0.584, 0.454], [1.573, 0.012, 2.27], [1.573, 8.314, 2.27], [1.573, 5.109, 2.27], [1.573, 3.217, 2.27], [4.718, 0.012, 2.27], [4.718, 8.314, 2.27], [4.718, 5.109, 2.27], [4.718, 3.217, 2.27], [0.0, 7.647, 3.178], [0.0, 5.681, 3.178], [0.0, 2.55, 3.178], [0.0, 0.584, 3.178], [3.145, 7.647, 3.178], [3.145, 5.681, 3.178], [3.145, 2.55, 3.178], [3.145, 0.584, 3.178], [3.145, 0.012, 4.994], [3.145, 8.314, 4.994], [3.145, 5.109, 4.994], [3.145, 3.217, 4.994], [0.0, 0.012, 4.994], [0.0, 8.314, 4.994], [0.0, 5.109, 4.994], [0.0, 3.217, 4.994], [1.571, 7.645, 5.893], [1.572, 5.682, 5.908], [1.571, 2.554, 5.916], [1.572, 0.592, 5.895], [4.72, 7.644, 5.886], [4.716, 5.682, 5.911], [4.717, 2.556, 5.912], [4.716, 0.594, 5.894], [4.709, 10.221, 7.703], [1.568, 10.217, 7.706], [4.724, 8.32, 7.691], [1.561, 5.103, 7.728], [4.707, 5.108, 7.734], [1.568, 8.316, 7.705], [4.708, 3.219, 7.742], [1.559, 3.214, 7.75], [3.155, 7.63, 8.566], [-0.005, 0.608, 8.597], [6.283, 7.631, 8.595], [3.133, 0.612, 8.607], [-0.005, 5.674, 8.64], [3.125, 5.675, 8.645], [6.271, 2.566, 8.673], [3.14, 2.568, 8.666], [3.184, 8.357, 10.336], [6.23, 10.223, 10.389], [3.175, 10.227, 10.411], [-0.011, 8.342, 10.391], [6.231, 5.123, 10.486], [3.141, 5.134, 10.499], [6.251, 3.225, 10.532], [3.129, 3.226, 10.518], [1.605, 7.784, 11.22], [4.693, 5.782, 11.269], [4.713, 0.595, 11.277], [1.541, 0.537, 11.303], [4.708, 7.704, 11.351], [1.516, 5.784, 11.361], [1.547, 2.552, 11.413], [4.688, 2.518, 11.54], [1.381, 9.925, 12.926], [1.432, 6.09, 13.143], [5.262, 9.549, 13.276], [2.845, 8.079, 13.402], [5.198, 6.32, 13.488], [3.148, 4.398, 13.52], [3.17, 1.217, 13.615], [1.368, 2.842, 13.85], [5.287, 2.832, 14.101], [0.699, 0.859, 14.95], [0.627, 7.945, 14.955], [0.709, 4.788, 14.994], [4.63, 8.027, 15.268], [4.652, 4.742, 15.429], [4.686, 0.882, 15.439], [2.877, 6.337, 15.673], [2.814, 9.575, 15.797], [2.631, 2.862, 15.934], [6.063, 9.584, 17.104], [6.101, 2.845, 16.95], [6.072, 6.295, 17.101], [1.564, 7.91, 17.317], [1.575, 1.068, 17.345], [1.583, 4.668, 17.366], [3.896, 7.915, 17.751], [3.945, 1.12, 17.703], [3.933, 4.618, 17.716], [0.113, 7.929, 19.357], [0.119, 1.175, 19.266], [0.096, 4.555, 19.287], [2.277, 9.64, 19.269], [2.278, 2.87, 19.136], [2.279, 6.253, 19.407], [4.729, 9.646, 19.3], [4.719, 2.84, 19.214], [4.717, 6.27, 19.367], [3.918, 7.996, 20.902], [3.856, 1.168, 20.824], [3.912, 4.499, 20.816], [1.575, 8.07, 21.26], [1.544, 1.168, 21.296], [1.547, 4.445, 21.207], [6.037, 9.727, 21.504], [6.018, 2.808, 21.49], [6.05, 6.215, 21.651]]}}], "run_times": ["structure search with the learned potential PET-MAD (207 atoms): 830 s on 16 vCPUs (AMD EPYC).", "r²SCAN relaxation of a contact's cell in our DFT code (207 atoms): 176 s on 16 vCPUs (AMD EPYC).", "r²SCAN single point of a contact's cell in our DFT code (207 atoms): 107 s on 32 vCPUs (AMD EPYC).", "r²SCAN single point of the bulk semiconductor in our DFT code (4 atoms): 4 s on 16 vCPUs (AMD EPYC).", "r²SCAN single points of the bulk references in our DFT code, 3 runs (1 to 9 atoms): 3 to 14 s each on 8 vCPUs (AMD EPYC).", "r²SCAN single points of the bulk references in our DFT code, 4 runs (1 to 4 atoms): 4 to 7 s each on 16 vCPUs (AMD EPYC)."]}